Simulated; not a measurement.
{"material": "amorphous Ga₂₈Si₂₀Ge₈Se₄₄", "nominal_atomic_percent": {"Ga": 28.0, "Ge": 8.0, "Se": 44.0, "Si": 20.0}, "how_its_cells_were_made": "A learned potential (a NEP) cooled 6 melts of about 100 atoms (starting temperature 1200 K) at 0.7 K/ps, under 0.3 GPa, and another, PET-MAD, annealed them. VASP, in r²SCAN+rVV10 without spin, then relaxed each glass's atoms and volume at 0 K. The melts were cooled under a load, which was chosen to bring six trial glasses near their measured densities. So fast a quench leaves more disorder than a real glass has, and the composition may really crystallise or unmix.", "cell": "Number 3 of 6. One cell's values scatter about the glass's.", "atoms_in_the_cell": {"Ga": 28, "Ge": 8, "Se": 44, "Si": 20}, "structure": {"method": "A learned potential's quench, last relaxed in r²SCAN+rVV10 by our DFT code.", "cubic_cell_side_angstrom": 13.65, "positions_angstrom": {"Ga": [[1.33, 5.58, 10.12], [4.14, 5.44, 4.82], [13.52, 1.28, 1.78], [0.93, 12.04, 4.56], [6.43, 8.5, 13.1], [1.61, 10.04, 11.18], [4.15, 2.54, 2.42], [4.61, 12.69, 4.29], [8.52, 2.78, 4.67], [2.63, 5.79, 0.88], [11.57, 10.92, 9.64], [11.55, 2.32, 4.6], [9.74, 1.19, 1.5], [0.93, 6.39, 4.76], [6.92, 2.67, 9.34], [12.75, 8.81, 2.54], [5.03, 2.66, 6.33], [10.84, 5.28, 13.09], [6.26, 3.95, 12.61], [10.24, 3.95, 7.71], [2.84, 13.08, 9.86], [0.0, 1.15, 7.71], [5.14, 12.56, 12.85], [9.52, 8.57, 13.44], [13.33, 10.97, 8.02], [8.82, 0.31, 11.03], [7.29, 12.48, 7.32], [0.32, 1.72, 11.42]], "Ge": [[6.45, 2.09, 1.82], [11.41, 12.88, 12.67], [7.31, 11.65, 0.0], [7.05, 0.16, 9.35], [4.94, 9.34, 5.42], [9.08, 13.33, 13.37], [9.91, 3.61, 1.17], [2.88, 11.35, 12.9]], "Se": [[5.88, 0.32, 5.81], [12.55, 6.4, 9.56], [12.69, 10.48, 4.4], [10.29, 4.16, 3.63], [8.0, 0.86, 3.2], [6.6, 10.06, 7.42], [12.31, 6.82, 3.9], [9.46, 11.95, 6.39], [8.87, 2.82, 11.04], [3.14, 11.29, 5.54], [4.24, 9.25, 0.25], [0.1, 2.56, 5.66], [3.34, 3.13, 4.58], [10.0, 1.83, 6.42], [12.61, 6.64, 0.4], [3.98, 6.02, 7.15], [3.76, 3.7, 0.4], [2.01, 10.94, 8.96], [9.98, 9.14, 9.01], [9.25, 6.71, 12.07], [12.84, 9.7, 11.6], [5.64, 6.62, 11.94], [9.36, 8.13, 5.58], [6.06, 1.19, 13.27], [11.56, 0.45, 3.09], [9.78, 10.96, 2.73], [6.46, 5.87, 4.51], [0.27, 3.58, 2.27], [1.47, 8.13, 6.36], [2.48, 0.82, 7.92], [4.69, 3.26, 10.2], [7.53, 4.2, 1.37], [7.67, 8.12, 1.57], [12.37, 1.39, 13.29], [7.83, 4.61, 7.9], [7.98, 10.0, 12.0], [5.19, 12.5, 10.31], [5.83, 10.69, 3.4], [2.49, 7.74, 10.86], [1.38, 9.21, 1.84], [13.18, 12.85, 6.43], [2.13, 0.21, 11.97], [3.61, 0.03, 2.27], [2.83, 6.72, 3.24]], "Si": [[3.62, 7.27, 12.86], [11.09, 9.79, 1.15], [12.63, 11.07, 13.49], [0.41, 4.76, 6.43], [12.36, 1.25, 9.71], [13.18, 9.27, 6.33], [0.49, 4.95, 0.41], [7.7, 10.38, 2.01], [1.33, 13.11, 2.42], [3.58, 2.89, 8.23], [10.98, 13.11, 10.33], [6.9, 4.05, 5.81], [1.11, 11.28, 0.9], [0.59, 4.07, 11.86], [10.89, 3.07, 9.83], [8.98, 9.83, 7.09], [12.01, 5.63, 7.35], [2.21, 4.78, 7.99], [11.57, 7.6, 6.05], [12.06, 4.58, 11.13]]}}, "density": {"method": "The volume that VASP's r²SCAN+rVV10 gave after the learned potential's quench.", "known_error": "It was about 4% under the measured density in 32 chalcogenide glasses and films.", "g_per_cm3": 4.29}, "thermal_conductivity": {"method": "Calculated by the harmonic theory of Allen and Feldman, in r²SCAN+rVV10 without spin, by our plane-wave PAW DFT code. That relaxed the cell's atoms again at its volume, to 0.003 eV/Å, and found its force constants by perturbation theory, at 420 eV and Γ. They were interpolated to 4×4×4 wavevectors, with the long-ranged forces of the Born charges. A mode's diffusivity sums its couplings to the others by the heat flux, and we gave that sum's delta function a Gaussian's standard deviation of 0.54 meV, which is four spacings of the lower half of the modes. The modes have Bose–Einstein statistics, and the structure is frozen at every temperature. Anharmonicity, the long free paths of sound waves, any electrons' heat and a film's interfaces are left out.", "known_error": "It usually reads low, and it failed its check on changes. For about 35 chalcogenide glasses and films at room temperature, it gave a median of about 0.75 of the measured value, and 0.6 to 1.15 for eight in ten. Most bulk selenides read about 0.7, as did Ge₂Sb₂Te₅, the best-measured film, while one laboratory's films and two Te-rich glasses mostly read high. It followed the changes among bulk Ge–Ga–Se glasses, but among like tellurides it did worse than assuming none. Other temperatures are unchecked, and many such glasses soften or crystallise below 600 K.", "at_300_k_w_per_m_k": 0.238, "along_x_y_and_z_at_300_k_w_per_m_k": [0.279, 0.215, 0.22], "by_temperature_w_per_m_k": {"100 K": 0.201, "150 K": 0.221, "200 K": 0.23, "250 K": 0.235, "300 K": 0.238, "400 K": 0.241, "500 K": 0.242, "600 K": 0.243}}, "dielectric_response": {"method": "Perturbation theory in r²SCAN+rVV10 by our DFT code, on one shifted k-point, with the ions' part from the harmonic modes at Γ. One soft mode can dominate that part in a cell.", "known_error": "These weren't checked against measurements, and defect levels in a quenched cell's gap can inflate them. In 99 chalcogenide cells the electronic constant was a median 6% above that of a method in VASP, and the static one 9%.", "electronic_dielectric_constant": 8.69, "static_dielectric_constant": 12.8, "mean_born_charges_e": {"Ga": 2.12, "Ge": 1.08, "Se": -1.9, "Si": 0.78}}, "run_times": ["r²SCAN+rVV10 relaxation, perturbation theory with a field and Allen–Feldman sums in our DFT code (100 atoms): 2,608 s on 16 vCPUs (AMD EPYC)."]}